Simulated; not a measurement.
{"property": "adsorption energy beyond DFT", "adsorbate": "pyridine", "adsorbate_name": "pyridine", "adsorbate_formula": "C5H5N", "surface": "bare cubic TaN(100), distorted", "series": ["Adsorption of aromatic rings on bare cubic TaN(100), distorted, changing the ring", "Adsorption of pyridine on the bare (100) faces of cubic nitrides and carbides, changing the compound"], "definition": "The energy of the slab with one adsorbate, less those of the relaxed clean slab and the free adsorbate, so that a negative one means binding. It has no zero-point, thermal or spin–orbit term.", "slab": "The slab was cut from the bulk crystal, with 3 atomic layers. The lowest is held at the bulk's places. The best arrangements from annealing with the learned potential PET-MAD-S were at most 0.01 eV lower in DFT. Its cell has 48 Ta and 48 N, and one adsorbate on one side, which is 0.65 per nm².", "structures": "A value beyond DFT is from single points in our DFT code on r²SCAN+rVV10's lattice and structures, and not at its own minimum. The structure with the adsorbate is the lowest found in which it stays whole, from poses that learned potentials proposed. Its N is bonded to 1 Ta of the surface; 5 of its C are each bonded to 1 Ta of the surface.", "methods": {"RPA": "Exact exchange and the RPA's correlation on PBEsol's orbitals, with PAW, cutoffs of 570 eV for the orbitals and 200 eV for the response, and our DFT code's own corrections for that cutoff and for the mesh. It takes the whole slab, without spin, in a cell 20 Å high, with a shifted 2×2 mesh, and the free adsorbate in a box. The slab has Fermi–Dirac smearing of 0.1 eV.", "the functionals": "Plane-wave PAW DFT in our DFT code, with a dipole correction and Gaussian smearing of 0.2 eV, extrapolated to none. r²SCAN+rVV10 relaxed the slabs at a cutoff of 570 eV with a Γ-centred 3×3 mesh. rev-vdW-DF2 and vdW-DF2 each relaxed the lowest structure and its references again, with no search of its own (so a looser form may be lower in it) and with the slab scaled to its own lattice, at 510 eV (570 for vdW-DF2). VASP 6.6.1 repeated the main single points at 600 eV, from two starts of the spins and with a free moment. In at least one of VASP's single points the second start didn't finish, so the first was taken. The free adsorbate is in a box, at Γ with 0.01 eV of smearing, relaxed from a conformer that the learned potential OrbMol chose. Our DFT code's cutoffs are the middle of a smooth edge, and its single points have its search for lower electronic states. The slab's runs have no spin."}, "known_errors": {"beyond DFT": "This sort of face and adsorbate is unchecked against measurements. In tests of convergence alone, a finer mesh or a higher response cutoff moved the RPA by 0.01 eV (1%) on average.", "the functionals": "Against 5 measured energies of small molecules on RuO₂, IrO₂ and TiN, r²SCAN+rVV10 failed our check. It missed them by 0.47 eV on average (41% of their mean), mostly binding too strongly. The other methods' errors in the energies were 31% in rev-vdW-DF2, 17% in vdW-DF2 and 36% in RPBE. Against the RPA on its own structures, on Cu, Ru, Mo and TiN, r²SCAN+rVV10 bound molecules more strongly by 0.42 eV on average (44%, in 38 cases), and atoms and radicals by 0.45 eV (12%, in 17). rev-vdW-DF2 did so by 21% and 13%. In 70 random cases, two searches that were at least as thorough as this one differed by over 0.05 eV in five (by up to 1.2 eV, or about 50%), and in a sixth only one of them found a minimum with the molecule whole. So a lower structure is missed in a few per cent or more. In 25 cases, 1.3 to 2 times the area moved the energy by 0.02 eV on average (1%), and 0.19 at most. On ten metallic faces two more held layers moved CO's and O's energies by 0.06 eV on average (2%), and by 0.13 at most. "}, "notes": ["Real cubic TaN has vacancies. This perfect, thin slab distorts, which lifts one top N in four and lowers the energy by about 0.17 eV for each top Ta. That pattern is this cell's, not a measured one, and an adsorbate can change it.", "The energies here count from a higher, metastable form."], "doubts": ["Some of these results are doubtful; see the notes after them."], "adsorption_energy_eV": {"RPA": -2.23, "r²SCAN+rVV10": -2.51, "rev-vdW-DF2": -2.25, "vdW-DF2": -1.35}, "agreement": "All the methods agree on the sign.", "structure": {"about": "In Å, from the slab's nearest atom, with z along the outward normal.", "cell_ang": [[12.409, 0.0, 0.0], [0.0, 12.409, 0.0], [0.0, 0.0, 26.0]], "adsorbate": ["C -2.66 2.55 2.14", "C -1.20 2.82 2.32", "C -0.26 1.83 2.27", "N -0.56 0.47 2.01", "C -1.90 0.16 2.30", "C -2.90 1.09 2.38", "H -3.26 3.17 2.80", "H -0.89 3.80 2.68", "H 0.77 2.03 2.56", "H -2.09 -0.88 2.55", "H -3.86 0.77 2.77"], "nearest_atoms_of_the_slab": ["Ta 0.00 0.00 0.00", "Ta -3.27 3.02 -0.04", "N 1.61 1.50 0.21", "Ta -0.04 2.97 -0.08", "N -1.66 1.50 -0.22", "N -1.65 -1.65 -0.05", "N -4.76 1.48 0.25", "Ta -3.23 -0.06 -0.13", "N -1.66 4.64 -0.06", "N -4.79 4.61 0.21", "N 1.41 -1.62 0.27", "N 1.39 4.60 0.30", "N -4.78 -1.62 0.23", "Ta 2.93 3.14 -0.16", "Ta -3.31 -3.23 -0.15", "Ta 0.00 6.20 -0.16", "Ta -6.21 0.01 -0.16"]}, "notes_on_the_results": {"doubts": ["In the runs for the RPA, our DFT code warned of density in vacuum."]}, "run_times": ["the RPA on PBEsol's orbitals, in our DFT code, 2 runs (96 to 107 atoms): 374 to 545 s each on one H200.", "the RPA on PBEsol's orbitals, for the free adsorbate, in our DFT code (11 atoms): 29 s on one H200."]}